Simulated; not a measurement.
{"formula": "ZrNiGe", "space_group": "F-43m", "property": "band gap", "method": {"name": "HSE06, without phonons or spin–orbit coupling, but for the values that name the coupling", "program": "dft", "known_error": "In our tests on eight compounds of Cr, Fe, Co or Ni without moments, HSE06's gap was always wider than the measured one, by 0.5 to 2.3 eV, about as much as it lay above plain r²SCAN's."}, "values": {"band_gap_eV": 0.82, "gap_type": "indirect", "valence_top_at": "Γ", "conduction_bottom_at": "X", "least_direct_gap_eV": 1.43, "least_direct_gap_at": "X", "band_gap_with_spin_orbit_eV": 0.81}, "structure": {"cell": {"a": 5.856}, "sites": [["Zr", "4a", 0, 0, 0], ["Ni", "4c", 0.25, 0.25, 0.25], ["Ge", "4b", 0.5, 0.5, 0.5]], "relaxed_in": "r²SCAN", "starting_structure": "a guess, made by putting other elements into another crystal's structure, and relaxing or resizing it with learned potentials"}, "ground_state": {"method": "r²SCAN", "program": "dft", "energy_above_hull_meV_per_atom": 0, "band_gap_eV": 0.82, "magnetic_order": "none"}, "notes_on_the_results": {"notes": ["The gap with spin–orbit coupling is HSE06's, less the 0.01 eV that the coupling takes from the gap in r²SCAN on this structure."]}, "run_times": {"this_property": ["HSE06 single point with band energies (3 atoms, 7×7×7 k-mesh, bands at 5 k-points): 14 s on 16 vCPUs (AMD EPYC).", "r²SCAN+SOC single point with band energies (3 atoms, 7×7×7 k-mesh, with a search for the band edges over many further k-points): 11 s on 4 vCPUs (AMD EPYC).", "Together these used 4.5 vCPU-minutes.", "Of these, the runs added for a study of the band edges with spin–orbit coupling (methods run: r²SCAN+SOC) used 44 vCPU-seconds.", "A calculation may also rest on runs that weren't added for it."]}}